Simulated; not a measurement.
{"formula": "Ti9In3O2", "space_group": "C2", "property": "electric field gradients and quadrupole couplings", "method": {"name": "r²SCAN", "program": "dft", "known_error": "In our tests on 74 crystals, none a known magnet or with a U, 83 quadrupole couplings lay typically 10% from the measured ones, but small ones can be far off, and in four salts with nearly degenerate d orbitals Fe's Mössbauer splittings were mostly 1.6 to 3 times too large."}, "notes": ["The gradients are for atoms at rest. Vzz is the tensor's principal value of largest size. A coupling is the size of eQVzz/h, for the isotope's tabulated quadrupole moment Q (Stone, IAEA, INDC(NDS)-0833, 2021). A site's number counts its element's sites in the structure's order.", "Spin–orbit coupling is left out, which can move the gradients at and beside In. In our tests it moved some heavy elements' by next to nothing, and Bi's in Bi₂Se₃ by over half.", "The gradients are those of the magnetic state, whose order, uneven filling of the orbitals or slight distortion can give a site a gradient or an asymmetry that the structure's symmetry forbids. Where it makes a site's atoms differ, the largest is given. An NQR line leaves out the hyperfine field of that order, which would split it.", "The remaining notes are on the crystal's structure and ground state.", "The crystal's structure is within 0.1 Å of space group C2/m.", "r²SCAN can give a metal moments that are too large, or that the real one lacks, and can choose the wrong order."], "caution": "Some of these results are doubtful; see the notes after them.", "values": {"sites": {"Ti1": {"Vzz_1e21_V_per_m2": -1.61, "asymmetry": 0.05, "isotope": "49Ti", "quadrupole_coupling_size_MHz": 9.61, "highest_NQR_line_MHz": 2.06}, "Ti2": {"Vzz_1e21_V_per_m2": -3.35, "asymmetry": 0.29, "isotope": "49Ti", "quadrupole_coupling_size_MHz": 20.0, "highest_NQR_line_MHz": 4.25}, "Ti3": {"Vzz_1e21_V_per_m2": -3.59, "asymmetry": 0.19, "isotope": "49Ti", "quadrupole_coupling_size_MHz": 21.4, "highest_NQR_line_MHz": 4.57}, "Ti4": {"Vzz_1e21_V_per_m2": -4.81, "asymmetry": 0.11, "isotope": "49Ti", "quadrupole_coupling_size_MHz": 28.7, "highest_NQR_line_MHz": 6.15}, "Ti5": {"Vzz_1e21_V_per_m2": -1.61, "asymmetry": 0.64, "isotope": "49Ti", "quadrupole_coupling_size_MHz": 9.62, "highest_NQR_line_MHz": 1.97}, "In1": {"Vzz_1e21_V_per_m2": -1.88, "asymmetry": 0.3, "Vzz_axis": "towards a neighbouring Ti", "isotope": "115In", "quadrupole_coupling_size_MHz": 35.2, "highest_NQR_line_MHz": 5.82}, "In2": {"Vzz_1e21_V_per_m2": -0.79, "asymmetry": 0.27, "Vzz_axis": "towards a neighbouring Ti", "isotope": "115In", "quadrupole_coupling_size_MHz": 14.7, "highest_NQR_line_MHz": 2.43}, "O": {"Vzz_1e21_V_per_m2": 0.93, "asymmetry": 0.46, "isotope": "17O", "quadrupole_coupling_size_MHz": 0.578, "highest_NQR_line_MHz": 0.167}}}, "structure": {"cell": {"a": 10.447, "b": 5.799, "c": 7.258, "beta": 92.86}, "sites": [["Ti", "2a", 0, 0, 0], ["Ti", "4c", 0.0794, 0.7409, 0.6572], ["Ti", "4c", 0.0797, 0.2738, 0.6571], ["Ti", "4c", 0.1672, 0.5079, 0.3256], ["Ti", "4c", 0.2491, 0.7551, 0.9998], ["In", "2a", 0, 0.5032, 0], ["In", "4c", 0.1675, 0.0069, 0.3354], ["O", "4c", 0.1606, 0.0064, 0.8284]], "relaxed_in": "r²SCAN", "starting_structure": "a calculated one from the Alexandria database"}, "ground_state": {"method": "r²SCAN", "program": "dft", "energy_above_hull_meV_per_atom": 37, "magnetic_order": "antiferromagnetic"}, "notes_on_the_results": {"notes": ["By Löwdin's projections, In1's p orbital along the axis of Vzz holds 0.97 electrons, and the two across it 0.97 each on average; In2's p orbital along the axis of Vzz holds 0.96 electrons, and the two across it 0.97 each on average. These counts move charge from anions to cations, so they compare only between sites with like neighbours, and to about 0.03 electron. In our tests an imbalance of under 0.2 electron followed the gradient poorly.", "At Ti1, Ti2, Ti3, Ti4, Ti5 and O, a coarser mesh of k-points may change the gradient by up to a quarter, or by 0.04 × 10²¹ V/m² where it is small.", "The remaining notes are on the crystal's structure and ground state.", "The crystal's relaxation began in space group P-3m1 with 14 atoms in the primitive cell, and didn't keep that symmetry.", "Against the structure on which the magnetic orders were first compared, the lowest one's relaxation strains the crystal by up to 3.9% and shifts atoms by up to 0.13 Å."]}, "run_times": {"this_property": ["r²SCAN single point with electric field gradients, 2 runs (28 atoms, spin-polarised): 4.6 min (120 k-points) and 9.2 min (240 k-points) on 16 vCPUs (AMD EPYC).", "r²SCAN single point (28 atoms, 210 k-points, spin-polarised): 11 min on 16 vCPUs (AMD EPYC).", "Together these used 6.5 vCPU-hours."]}}